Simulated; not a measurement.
{"formula": "Rb3Ho(PO4)2", "space_group": "P-3m1", "property": "effective masses", "method": {"name": "r²SCAN without spin–orbit coupling or phonons, as the bare bands' conductivity masses, averaged over each edge's carriers at 300 K", "program": "Our DFT code and BoltzTraP2 26.3.1"}, "notes": ["A carrier's mass is the harmonic mean over directions.", "The distance to the next band is the least at one k-point, among the states within 0.1 eV of the edge.", "Real 4f levels, which are left out, can lie within the gap, and then take the place of a band edge.", "The remaining notes are on the crystal's structure and ground state.", "Ho is calculated as trivalent, with its 4f electrons held in the core, so their moment and levels are left out. Its PAW file is pslibrary's, regenerated with an added f projector that was set by agreement with VASP.", "The gap in r²SCAN is usually too narrow, but the 4f levels that are left out, above all Pr's and Tb's, can really lie inside a wide gap, and make the real one narrower still."], "caution": "Some of these results are doubtful; see the notes after them.", "structure": {"cell": {"a": 5.684, "c": 8.075}, "sites": [["Rb", "1a", 0, 0, 0], ["Rb", "2d", "1/3", "2/3", 0.2494], ["Ho", "1b", 0, 0, 0.5], ["P", "2d", "1/3", "2/3", 0.7253], ["O", "2d", "1/3", "2/3", 0.9128], ["O", "6i", 0.1852, 0.8148, 0.6587]], "relaxed_in": "r²SCAN", "starting_structure": "a calculated one from the Alexandria database"}, "values": {"electron_mass_mₑ": 0.47, "electron_masses_by_direction_mₑ": {"in the ab plane": 0.46, "along c": 0.48}, "electron_density_of_states_mass_mₑ": 0.46, "effective_density_of_conduction_states_at_300_K_per_cm3": 7.9e+18, "conduction_bottom_at": "Γ", "distance_to_the_next_conduction_band_eV": 0.56, "hole_mass_mₑ": 5.7, "hole_masses_by_direction_mₑ": {"in the ab plane": 7.1, "along c": 4.0}, "hole_density_of_states_mass_mₑ": 12, "effective_density_of_valence_states_at_300_K_per_cm3": 1.1e+21, "valence_top_at": "A", "distance_to_the_next_valence_band_eV": 0.0}, "ground_state": {"method": "r²SCAN", "program": "our DFT code", "energy_above_hull_meV_per_atom": 0, "magnetic_order_without_4f_moments": "none"}, "notes_on_the_results": {"notes": ["Two bands meet at the valence top, to within 5 meV."], "on_the_method": {"known_error": "We have no test on bands as narrow as its holes', whose masses depend strongly on the functional, and whose real carriers often hop as small polarons."}}, "run_times": {"this_property": ["Our DFT code, r²SCAN single point with band energies (14 atoms, 48 k-points, bands at 38 k-points): 10 s on 4 vCPUs (Intel Xeon).", "Our DFT code, r²SCAN single point with band energies, 4 runs (14 atoms, 48 k-points): from 6 s (bands at 173 k-points) to 15 s (bands at 229 k-points) on 16 vCPUs (Intel Xeon), summing to 46 s.", "BoltzTraP2, band interpolation and Boltzmann transport (14 atoms, 6 bands, 404 irreducible k-points): 7 s on 4 vCPUs (AMD EPYC).", "Together these used 13 vCPU-minutes."]}}